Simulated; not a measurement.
{"formula": "Ti4WC5", "space_group": "R-3m", "property": "plasma frequency and Fermi velocity", "method": {"name": "r²SCAN", "program": "The DFT code and BoltzTraP2 26.3.1", "known_error": "In our tests on 28 metals, its plasma frequencies missed the measured ones by 13% in the median and were mostly too high, most of all in the magnets Fe and FeSn, at 1.7 and 2.6 times the measured."}, "notes": ["BoltzTraP2 interpolated the bands from 228 irreducible k-points. The sums over the Fermi surface are at 300 K, without spin–orbit coupling. The plasma frequency is Drude's, unscreened. All electrons are taken to have one mean free path λ, which isn't calculated. Correlations that make electrons heavier are left out."], "structure": {"cell": {"a": 3.058, "c": 37.647}, "sites": [["Ti", "6c", 0, 0, 0.1997], ["Ti", "6c", 0, 0, 0.4007], ["W", "3a", 0, 0, 0], ["C", "3b", 0, 0, 0.5], ["C", "6c", 0, 0, 0.0999], ["C", "6c", 0, 0, 0.3]], "relaxed_in": "r²SCAN", "starting_structure": "a calculated one from the Materials Project"}, "values": {"plasma_frequency_eV": 3.98, "rms_fermi_velocity_1e5_m_per_s": 5.63, "resistivity_times_mean_free_path_1e-16_ohm_m2": 18.6, "lowest_plasma_frequency_eV": 3.85, "highest_plasma_frequency_eV": 4.05, "resistivity_times_mean_free_path_along_best_axis_1e-16_ohm_m2": 17.5, "resistivity_times_mean_free_path_along_worst_axis_1e-16_ohm_m2": 21.0}, "ground_state": {"method": "r²SCAN", "program": "dft", "energy_above_hull_meV_per_atom": 48, "magnetic_order": "none"}, "notes_on_the_results": {"notes": ["The plasma frequency is 4.05 eV in the ab plane and 3.85 along c, with a root mean square of 3.98. On their own k-mesh, these sums have 0.19 states per eV and atom at the Fermi level.", "The resistivity times λ is 17.5 × 10⁻¹⁶ Ω m² in the ab plane and 21.0 along c, with a harmonic mean of 18.6."]}, "run_times": {"this_property": ["r²SCAN single point with band energies (10 atoms, 578 k-points, bands at 72 k-points): 14 s on 4 vCPUs (AMD EPYC).", "r²SCAN single point with band energies, 2 runs (10 atoms, 578 k-points): 7 s (bands at 228 k-points) and 10 s (bands at 320 k-points) on 16 vCPUs (AMD EPYC).", "BoltzTraP2, band interpolation and Boltzmann transport, 2 runs (10 atoms, 4 bands): 5 s (228 irreducible k-points) and 6 s (72 irreducible k-points) on 4 vCPUs (AMD EPYC).", "Together these used 6.2 vCPU-minutes."]}}